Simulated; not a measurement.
{"formula": "NaGaUCl6", "space_group": "P-31c", "property": "effective masses", "method": {"name": "r²SCAN+U without spin–orbit coupling or phonons, as the bare bands' conductivity masses, averaged over each edge's carriers at 300 K", "program": "The DFT code and BoltzTraP2 26.3.1", "known_error": "We have no test on magnets or on bands as narrow as its electrons', whose masses depend strongly on the functional and the U, and whose real carriers often hop as small polarons."}, "notes": ["A carrier's mass is the harmonic mean over directions.", "The distance to the next band is the least at one k-point, among the states within 0.1 eV of the edge.", "A density-of-states mass is that of one band with both spins which would hold as many carriers.", "The moments are held in their order, which a real crystal may have lost at 300 K. Another order, even of nearly the same energy, can halve or double a heavy mass.", "These masses can depend strongly on the U, and with the same U two codes differed by a quarter in one of our tests. Real carriers in such a crystal may hop as small polarons, which are left out.", "In reality an actinide's 5f bands are much changed by spin–orbit coupling and by correlation, which are left out, so the figures for any edge that is made of them are only a rough guide.", "The remaining notes are on the crystal's structure and ground state.", "The ground state's moments on uranium are the spins alone, without the orbital moments that spin–orbit coupling brings. The real moments on uranium, and their order, may be quite different, or they may vanish.", "In our tests on UO₂, CeO₂ and CeF₃, the gap in r²SCAN+U was about 1 to 3 eV too narrow (against the measured gaps in Chen and Kaltsoyannis, J. Phys. Chem. C 126, 11426, 2022; Lukens et al., Chemical Science, 2023; and Itoh et al., Journal of Luminescence, 2009).", "With spin–orbit coupling a gap in r²SCAN+U is usually too narrow, so it needn't be nearer the real one than the gap without.", "r²SCAN+U can choose the wrong magnetic order, or give one to a crystal that really has none."], "caution": "Some of these results are doubtful; see the notes after them.", "values": {"electron_mass_mₑ": 28, "electron_masses_by_direction_mₑ": {"in the ab plane": 30, "along c": 25}, "electron_density_of_states_mass_mₑ": 16, "effective_density_of_conduction_states_at_300_K_per_cm3": 1.7e+21, "conduction_bottom_at": "M", "distance_to_the_next_conduction_band_of_its_spin_eV": 0.0, "distance_to_the_conduction_bottom_of_the_other_spin_eV": 0.93, "hole_mass_mₑ": 2.5, "hole_masses_by_direction_mₑ": {"in the ab plane": 1.8, "along c": 16}, "hole_density_of_states_mass_mₑ": 1.8, "effective_density_of_valence_states_at_300_K_per_cm3": 6e+19, "valence_top_at": "Γ", "distance_to_the_next_valence_band_of_its_spin_eV": 0.0, "distance_to_the_valence_top_of_the_other_spin_eV": 0.39}, "structure": {"cell": {"a": 7.027, "c": 12.74}, "sites": [["Na", "2c", "1/3", "2/3", 0.25], ["Ga", "2b", 0, 0, 0], ["U", "2d", "2/3", "1/3", 0.25], ["Cl", "12i", 0.0177, 0.3671, 0.6311]], "relaxed_in": "r²SCAN+U (U = 1 eV on uranium)", "starting_structure": "a calculated one from the Alexandria database"}, "ground_state": {"method": "r²SCAN+U", "program": "dft", "energy_above_hull_meV_per_atom": 121, "magnetic_order": "ferromagnetic", "kind_of_order_is_decided_in_this_method": false}, "notes_on_the_results": {"notes": ["The gap of these bands, 1.64 eV, is well under HSE06's, 2.93, so their edges may be other states than the real ones, or have other shapes.", "The remaining notes are on the crystal's structure and ground state.", "The magnetic order is undecided, since the lowest states are too close to rank with confidence. The spins lie 7.0 Å or more apart and hardly couple, so they would be paramagnetic at all but the lowest temperatures.", "The gap depends on the order: in r²SCAN+U and on the same k-points, another state, with opposed spins and no net moment, has a gap that is 0.11 eV wider."]}, "run_times": {"this_property": ["r²SCAN+U single point with band energies, 5 runs (18 atoms, 75 k-points, spin-polarised): from 28 s (bands at 24 k-points) to 2.7 min (bands at 320 k-points) on 16 vCPUs (Intel Xeon), summing to 7.2 min.", "BoltzTraP2, band interpolation and Boltzmann transport (18 atoms, 9 bands, 85 irreducible k-points): 5 s on 4 vCPUs (Intel Xeon).", "Together these used 1.9 vCPU-hours."]}}